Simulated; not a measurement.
{"formula": "Ca3BiN", "space_group": "Pm-3m", "property": "phonon spectrum", "method": {"name": "harmonic phonons by finite displacements in r²SCAN", "program": "The DFT code for the forces and phonopy 4.13 for the interpolation, with our own scripts for the force constants and sums", "known_error": "In our tests of r²SCAN on insulators without moments, the highest optical frequency at Γ, without any longitudinal shift, was typically 1.3% from the measured one (91 crystals) and the entropy at 298 K 1.2% (62), with nine in ten within about 6 and 4%, but one soft polar mode was 30% too low."}, "notes": ["The force constants are from frozen waves at 6 distinct wavevectors, on a superlattice that is at least 16 Å across.", "The LO–TO splitting is from Born charges and ε∞ found by perturbation theory with r²SCAN.", "The optical frequencies at Γ are without the shift of the longitudinal modes.", "The sums over the modes are given whether or not the crystal survives to each temperature, and leave out anharmonicity and thermal expansion.", "An instability between the calculated wavevectors could be missed, as could a weak one to a uniform strain.", "The Debye temperature is that of a Debye spectrum with the same mean frequency, and can lie far from the usual one, which rests on the sound waves.", "The dispersion's lines are in the reciprocal axes of the conventional cell, and run from Γ up to the wave that doubles the primitive cell. A point with * is interpolated, which is least sure for the lowest branches, and can make a real mode imaginary. At ζ = 0 the longitudinal modes have their shift for that direction.", "The vibrations are calculated without spin–orbit coupling, which can shift them with such heavy atoms.", "The remaining notes are on the crystal's structure and ground state.", "The ground state's two gaps alone don't show whether spin–orbit coupling has inverted the bands.", "Without spin–orbit coupling, the gap in r²SCAN of a compound of Pb, Bi or Po can be far wider than the real one, as it is in PbTe and Bi₂Te₃.", "With spin–orbit coupling a gap in r²SCAN is usually too narrow, unless the bands are inverted, so it needn't be nearer the real one than the gap without."], "values": {"has_imaginary_modes": false, "highest_frequency_cm-1": 462, "optical_frequencies_at_gamma_cm-1": [104, 104, 104, 151, 151, 151, 245, 245, 245, 306, 306, 306], "highest_longitudinal_frequency_at_gamma_cm-1": 408, "frequencies_at_zone_boundary_cm-1": {"X": [66, 66, 82, 111, 111, 153, 164, 164, 187, 231, 231, 245, 319, 319, 462], "M": [69, 75, 75, 82, 157, 157, 160, 160, 175, 199, 250, 309, 312, 398, 398], "R": [77, 77, 77, 86, 86, 86, 175, 175, 210, 210, 210, 331, 415, 415, 415]}, "dispersion_cm-1": {"(ζ, 0, 0)": {"ζ = 0": [0, 0, 0, 104, 104, 123, 151, 151, 151, 245, 245, 245, 306, 306, 408], "ζ = 1/8*": [28, 28, 40, 106, 106, 133, 151, 152, 152, 243, 243, 245, 308, 308, 415], "ζ = 1/4*": [49, 49, 66, 109, 109, 152, 156, 156, 156, 238, 238, 246, 311, 311, 434], "ζ = 3/8*": [62, 62, 78, 111, 111, 153, 162, 162, 178, 233, 233, 246, 317, 317, 453], "ζ = 1/2": [66, 66, 82, 111, 111, 153, 164, 164, 187, 231, 231, 245, 319, 319, 462]}, "(ζ, ζ, 0)": {"ζ = 0": [0, 0, 0, 104, 104, 123, 151, 151, 151, 245, 245, 245, 306, 306, 408], "ζ = 1/8*": [35, 37, 54, 108, 109, 136, 147, 152, 160, 236, 241, 251, 309, 321, 412], "ζ = 1/4": [58, 60, 75, 115, 121, 139, 147, 156, 198, 215, 231, 270, 314, 356, 415], "ζ = 3/8*": [68, 70, 77, 99, 142, 146, 154, 159, 190, 215, 235, 296, 315, 386, 406], "ζ = 1/2": [69, 75, 75, 82, 157, 157, 160, 160, 175, 199, 250, 309, 312, 398, 398]}, "(ζ, ζ, ζ)": {"ζ = 0": [0, 0, 0, 104, 104, 123, 151, 151, 151, 245, 245, 245, 306, 306, 408], "ζ = 1/8*": [42, 42, 61, 109, 109, 143, 146, 159, 159, 235, 235, 257, 323, 323, 408], "ζ = 1/4*": [66, 66, 76, 109, 109, 124, 178, 178, 193, 211, 211, 287, 362, 362, 399], "ζ = 3/8*": [75, 75, 77, 97, 97, 100, 181, 181, 204, 204, 213, 315, 400, 400, 404], "ζ = 1/2": [77, 77, 77, 86, 86, 86, 175, 175, 210, 210, 210, 331, 415, 415, 415]}}, "density_of_states": {"bin_width_cm-1": 25, "percent_of_modes": [0, 1, 13, 8, 11, 8, 9, 8, 10, 5, 2, 3, 5, 4, 3, 3, 6, 1, 0]}, "mean_frequency_cm-1": 195, "mean_frequency_by_element_cm-1": {"Ca": 180, "Bi": 73, "N": 362}, "debye_temperature_of_the_mean_frequency_K": 374, "widest_gap_cm-1": 0, "zero_point_energy_meV_per_atom": 36.3, "vibrational_free_energy_meV_per_atom": {"50 K": 36, "100 K": 32, "200 K": 14, "298 K": -14, "600 K": -142, "1000 K": -371}, "vibrational_entropy_J_per_K_mol_atoms": {"50 K": 3.5, "100 K": 10.8, "200 K": 23.1, "298 K": 31.8, "600 K": 48.4, "1000 K": 60.9}, "isochoric_heat_capacity_J_per_K_mol_atoms": {"50 K": 6.9, "100 K": 14.3, "200 K": 20.7, "298 K": 22.8, "600 K": 24.4, "1000 K": 24.7}, "isochoric_specific_heat_at_298_K_J_per_g_K": 0.332, "mean_on_site_force_constant_N_per_m": {"Ca": 86, "Bi": 70, "N": 111}, "rms_displacement_along_one_axis_at_298_K_Å": {"Ca": 0.094, "Bi": 0.087, "N": 0.081}, "rms_displacement_along_one_axis_at_0_K_Å": {"Ca": 0.052, "Bi": 0.034, "N": 0.06}}, "structure": {"cell": {"a": 4.885}, "sites": [["Ca", "3c", 0, 0.5, 0.5], ["Bi", "1a", 0, 0, 0], ["N", "1b", 0.5, 0.5, 0.5]], "relaxed_in": "r²SCAN", "starting_structure": "a measured one from the Crystallography Open Database"}, "ground_state": {"method": "r²SCAN", "program": "dft", "energy_above_hull_meV_per_atom": 0, "magnetic_order": "none"}, "notes_on_the_results": {"notes": ["The zone's boundary is listed only where a wave doubles the cell. The softest mode there has 98% of its kinetic energy on Bi, and moves the atoms mostly across the wavevector. Bi moves furthest.", "The spectrum has no gap wider than 6 cm⁻¹."]}, "run_times": {"this_property": ["r²SCAN single point (5 atoms, 864 k-points): 8 s on 4 vCPUs (AMD EPYC).", "r²SCAN single point, 15 runs: from 15 s (5 atoms, 864 k-points) to 73 s (20 atoms, 216 k-points) on 16 vCPUs (AMD EPYC), summing to 9.8 min.", "r²SCAN DFPT permittivity and Born charges with their ground state (5 atoms, 500 k-points, 2,916-point k-mesh for the density and further k-points of its own for the field's response): 71 s on 4 vCPUs (AMD EPYC).", "phonopy, phonon spectrum and thermal properties from given force constants (5 atoms): 3 s on 4 vCPUs (Intel Xeon).", "phonopy, phonon density of states from given force constants (5 atoms): 3 s on 4 vCPUs (Intel Xeon).", "phonopy, phonon dispersion from given force constants (5 atoms): 2 s on 4 vCPUs (Intel Xeon).", "Together these used 2.7 vCPU-hours."]}}